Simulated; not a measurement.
{"formula": "KGdTe4", "space_group": "P4/nbm", "property": "orbital make-up of the electronic states", "method": {"name": "r²SCAN+rVV10, with Löwdin's projections of the states", "program": "our DFT code", "known_error": "In our tests on 61 crystals, our DFT code and VASP agreed within 0.05 eV on a centre and 1 point on a share nine times in ten, but another choice of orbitals often changes a share by 10 to 60% of itself, and typically moves a centre by 0.1 eV, or by 0.3 for an early metal's d and 0.7 for a metal's p."}, "notes": ["Our DFT code projects the states on free atoms' orbitals, made orthogonal by Löwdin's method, and our own script averages over energy, so counts and shares are approximate.", "A shell's centre is the mean energy of the middle 80% of its filled states, over all its element's atoms, and its marks are the means around their 10% and 90% points. Its count includes its share of the bonds, so a formally empty shell has one too.", "r²SCAN puts Gd's filled 4f states about 3 eV too high, and its empty ones too low.", "Energies are from the valence-band top, and states are counted down to −12 eV, or −17 for K 3p, Gd 5d, Te 5s and Te 5p. A shell may have gaps between its marks, so its centre is a mean and needn't be a level. Weight in a distant band can pull a mark far out, and the centre too.", "The shares of the highest filled and the lowest empty state are means over any states that are degenerate with them. Those within 0.3 eV can differ, since a flatter band nearby can outweigh that state.", "The rest of the states lies in shells that aren't named, such as most elements' outer s, or in no orbital, as between the atoms. Most metals' empty p shells aren't projected on, so their neighbours' counts and shares take in part of that weight.", "The d shell of Gd is wide enough to take in part of the neighbours' states, so its weight in the filled states can be too high.", "These states are calculated without spin–orbit coupling, which would split Gd 4f and Te 5p.", "The remaining notes are on the crystal's structure and ground state.", "r²SCAN+rVV10 can choose the wrong magnetic order, or give one to a crystal that really has none."], "caution": "The crystal's structure or ground state is in some doubt; see the notes after the results.", "structure": {"origin_choice": 2, "cell": {"a": 6.85, "c": 8.642}, "sites": [["K", "2a", 0.25, 0.25, 0], ["Gd", "2b", 0.25, 0.25, 0.5], ["Te", "8m", 0.1056, 0.8944, 0.7147]], "relaxed_in": "r²SCAN+rVV10", "starting_structure": "a measured one from the Crystallography Open Database"}, "values": {"filled_shells": {"K 3p": {"electrons_per_atom": 6.0, "centre_eV": -14.59, "lower_mark_eV": -14.6, "upper_mark_eV": -14.6}, "Gd 5d": {"electrons_per_atom": 2.0, "centre_eV": null, "lower_mark_eV": null, "upper_mark_eV": -1.2}, "Gd 4f": {"electrons_per_atom": 7.1, "centre_eV": -5.83, "lower_mark_eV": -5.9, "upper_mark_eV": -5.8}, "Te 5s": {"electrons_per_atom": 1.8, "centre_eV": -11.36, "lower_mark_eV": -12.8, "upper_mark_eV": -9.0}, "Te 5p": {"electrons_per_atom": 4.4, "centre_eV": -2.91, "lower_mark_eV": -5.2, "upper_mark_eV": -1.3}}, "shares_within_0.3_eV_of_the_valence_band_top_percent": {"Te 5p": 78, "Gd 5d": 13, "Gd 4f": 7, "the rest": 1}, "shares_within_0.3_eV_of_the_conduction_band_bottom_percent": {"Te 5p": 60, "Gd 5d": 19, "Gd 4f": 7, "Te 5s": 7, "the rest": 7}, "shares_of_the_highest_filled_state_percent": {"Te 5p": 76, "Gd 5d": 13, "Gd 4f": 10, "the rest": 1}, "shares_of_the_lowest_empty_state_percent": {"Te 5p": 57, "Gd 5d": 24, "Te 5s": 10, "Gd 4f": 3, "the rest": 6}}, "ground_state": {"method": "r²SCAN+rVV10", "program": "our DFT code", "energy_above_hull_meV_per_atom": 0, "magnetic_order": "antiferromagnetic"}, "notes_on_the_results": {"notes": ["Part of Gd 5d lies far down, among the s bands, which pull its lower mark down to −10.2 eV, and can pull its centre too, which comes out at −3.34 eV, so neither is given as a value.", "The highest energy at which K 3p holds most of the states is −14.55 eV, and the next band begins 1.25 eV above that.", "The remaining notes are on the crystal's structure and ground state.", "In r²SCAN+rVV10, a gap as narrow as this crystal's is often half the real one, or less."]}, "run_times": {"this_property": ["Our DFT code, r²SCAN+rVV10 single point with density of states (24 atoms, 4×4×4 k-mesh, 7×7×7 k-mesh for the density of states, spin-polarised): 2.5 min on 16 vCPUs (AMD EPYC)."]}}